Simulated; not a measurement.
{"formula": "Rb3BaZn2F9", "space_group": "P-3m1", "property": "effective masses", "method": {"name": "r²SCAN without spin–orbit coupling or phonons, as the bare bands' conductivity masses, averaged over each edge's carriers at 300 K", "program": "The DFT code and BoltzTraP2 26.3.1", "known_error": "In our tests against HSE06 with spin–orbit coupling, r²SCAN's mean masses were 8% off for the electrons of 12 semiconductors and 13% off for the holes of nine, which were mostly too light."}, "notes": ["A carrier's mass is the harmonic mean over directions.", "The distance to the next band is the least at one k-point, among the states within 0.1 eV of the edge.", "The remaining notes are on the crystal's structure and ground state.", "The gap of a halide in r²SCAN is typically 25 to 35% too narrow, by our tests."], "values": {"electron_mass_mₑ": 0.52, "electron_masses_by_direction_mₑ": {"in the ab plane": 0.51, "along c": 0.52}, "electron_density_of_states_mass_mₑ": 0.51, "effective_density_of_conduction_states_at_300_K_per_cm3": 9.1e+18, "conduction_bottom_at": "Γ", "distance_to_the_next_conduction_band_eV": 1.73, "hole_mass_mₑ": 1.9, "hole_masses_by_direction_mₑ": {"in the ab plane": 2.0, "along c": 1.7}, "hole_density_of_states_mass_mₑ": 3.2, "effective_density_of_valence_states_at_300_K_per_cm3": 1.4e+20, "valence_top_at": "K", "distance_to_the_next_valence_band_eV": 0.0}, "structure": {"cell": {"a": 6.026, "c": 8.152}, "sites": [["Rb", "1a", 0, 0, 0], ["Rb", "2d", "1/3", "2/3", 0.2732], ["Ba", "1b", 0, 0, 0.5], ["Zn", "2d", "1/3", "2/3", 0.8532], ["F", "3e", 0.5, 0, 0], ["F", "6i", 0.1768, 0.8232, 0.7119]], "relaxed_in": "r²SCAN", "starting_structure": "a calculated one from the Alexandria database"}, "ground_state": {"method": "r²SCAN", "program": "dft", "energy_above_hull_meV_per_atom": 60, "magnetic_order": "none"}, "run_times": {"this_property": ["r²SCAN single point with band energies (15 atoms, 36 k-points, bands at 31 k-points): 17 s on 4 vCPUs (Intel Xeon).", "r²SCAN single point with band energies, 4 runs (15 atoms, 36 k-points): from 16 s (bands at 202 k-points) to 36 s (bands at 320 k-points) on 16 vCPUs (Intel Xeon), summing to 90 s.", "BoltzTraP2, band interpolation and Boltzmann transport (15 atoms, 3 bands, 271 irreducible k-points): 3 s on 4 vCPUs (AMD EPYC).", "Together these used 25 vCPU-minutes."]}}